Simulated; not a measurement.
{"formula": "NiGa2O4", "space_group": "Cm", "property": "magnetic ground state among collinear orders", "method": {"name": "r²SCAN+U (U = 2.4 eV on Ni)", "program": "dft", "known_error": "On oxides and halides with a U in our tests, it told rightly whether a magnet has a net moment or is an antiferromagnet in 158 of 184, missed measured ordered moments by 0.3 μB on average, and gave an order to 10 of 11 that really have none. Its competing phases and elements may have used any of our builds. Put on one zero, their energies agreed within 0.13 meV per atom in nine of ten, but about one magnetic run in fifty ended in another state."}, "notes": ["The moments are spins alone, and a site's is that within a sphere whose radius is about 0.4 of its atom's shortest bond.", "A label such as Ni1 counts that element's sites, in the structure's order.", "In our tests on oxides of divalent Mn or Ni, the gap in r²SCAN with a U was mostly too narrow, by up to 1.8 eV."], "caution": "Some of these results are doubtful; see the notes after them.", "structure": {"cell": {"a": 10.109, "b": 5.899, "c": 19.317, "beta": 99.97}, "sites": [["Ni", "2a", 0, 0, 0], ["Ni", "2a", 0.0351, 0, 0.594], ["Ni", "2a", 0.1235, 0, 0.8752], ["Ni", "2a", 0.2469, 0, 0.7504], ["Ni", "2a", 0.5042, 0, 0.4985], ["Ni", "2a", 0.6295, 0, 0.374], ["Ni", "2a", 0.7531, 0, 0.2491], ["Ni", "2a", 0.8766, 0, 0.1246], ["Ga", "2a", 0.2264, 0, 0.1579], ["Ga", "2a", 0.2796, 0, 0.34], ["Ga", "2a", 0.3777, 0, 0.6216], ["Ga", "2a", 0.4732, 0, 0.9081], ["Ga", "2a", 0.5265, 0, 0.0917], ["Ga", "2a", 0.7248, 0, 0.6546], ["Ga", "2a", 0.7737, 0, 0.8436], ["Ga", "2a", 0.98, 0, 0.4077], ["Ga", "4b", 0.0031, 0.2499, 0.2494], ["Ga", "4b", 0.2499, 0.2499, 0.0002], ["Ga", "4b", 0.2561, 0.2492, 0.4979], ["Ga", "4b", 0.4987, 0.2523, 0.7511], ["O", "2a", 0.0543, 0, 0.6977], ["O", "2a", 0.0605, 0, 0.1902], ["O", "2a", 0.1913, 0, 0.0583], ["O", "2a", 0.2054, 0, 0.5564], ["O", "2a", 0.3076, 0, 0.9407], ["O", "2a", 0.3145, 0, 0.438], ["O", "2a", 0.4396, 0, 0.8079], ["O", "2a", 0.4456, 0, 0.3075], ["O", "2a", 0.5556, 0, 0.6885], ["O", "2a", 0.5617, 0, 0.1905], ["O", "2a", 0.692, 0, 0.0587], ["O", "2a", 0.6945, 0, 0.5568], ["O", "2a", 0.8086, 0, 0.9423], ["O", "2a", 0.8144, 0, 0.4405], ["O", "2a", 0.9368, 0, 0.8099], ["O", "2a", 0.9445, 0, 0.3079], ["O", "4b", 0.0716, 0.2435, 0.9405], ["O", "4b", 0.0775, 0.2571, 0.4397], ["O", "4b", 0.1769, 0.2446, 0.81], ["O", "4b", 0.1812, 0.257, 0.3079], ["O", "4b", 0.3203, 0.2348, 0.6875], ["O", "4b", 0.3248, 0.2566, 0.19], ["O", "4b", 0.4286, 0.2321, 0.5604], ["O", "4b", 0.4282, 0.2563, 0.0588]], "relaxed_in": "r²SCAN+U (U = 2.4 eV on Ni)", "starting_structure": "a calculated one from the Alexandria database"}, "values": {"magnetic_order": "antiferromagnetic", "kind_of_order_is_decided_in_this_method": true, "net_moment_μB_per_formula_unit": 0.0, "site_moments_μB": {"Ni1": [1.69, -1.69], "Ni2": [1.66, -1.66], "Ni3": [1.69, -1.69], "Ni4": [1.68, -1.68], "Ni5": [1.68, -1.68], "Ni6": [1.69, -1.69], "Ni7": [1.69, -1.69], "Ni8": [1.69, -1.69], "O2": [0.04, -0.04], "O3": [0.04, -0.04], "O5": [0.04, -0.04], "O6": [0.03, -0.03], "O7": [0.03, -0.03], "O8": [0.04, -0.04], "O10": [0.04, -0.04], "O11": [0.04, -0.04], "O12": [0.04, -0.04], "O13": [0.04, -0.04], "O14": [0.04, -0.04], "O15": [0.04, -0.04], "O16": [0.04, -0.04], "O17": [0.08, -0.08], "O18": [0.08, -0.08], "O19": [0.08, -0.08], "O20": [0.08, -0.08], "O21": [0.04, -0.04], "O22": [0.08, -0.08], "O24": [0.08, -0.08]}, "list_of_orders": [{"order": "the ground state's order (spins opposed in none of the Ni1–Ni8 pairs at 2.90 Å, none of the Ni3–Ni4 pairs at 2.90 Å, none of the Ni1–Ni3 pairs at 2.90 Å, none of the Ni6–Ni7 pairs at 2.90 Å, all of the Ni2–Ni4 pairs at 3.39 Å and all of the Ni2–Ni5 pairs at 3.46 Å)", "energy_meV_per_magnetic_atom": -7.7}, {"order": "spins opposed in none of the Ni1–Ni8 pairs at 2.90 Å, none of the Ni3–Ni4 pairs at 2.90 Å, none of the Ni1–Ni3 pairs at 2.90 Å, none of the Ni6–Ni7 pairs at 2.90 Å, none of the Ni2–Ni4 pairs at 3.39 Å and all of the Ni2–Ni5 pairs at 3.46 Å", "energy_meV_per_magnetic_atom": -6.5}, {"order": "spins opposed in none of the Ni1–Ni8 pairs at 2.90 Å, all of the Ni3–Ni4 pairs at 2.90 Å, none of the Ni1–Ni3 pairs at 2.90 Å, none of the Ni6–Ni7 pairs at 2.90 Å, none of the Ni2–Ni4 pairs at 3.39 Å and all of the Ni2–Ni5 pairs at 3.46 Å", "energy_meV_per_magnetic_atom": -5.7}, {"order": "spins opposed in all of the Ni1–Ni8 pairs at 2.90 Å, none of the Ni3–Ni4 pairs at 2.90 Å, none of the Ni1–Ni3 pairs at 2.90 Å, none of the Ni6–Ni7 pairs at 2.90 Å, none of the Ni2–Ni4 pairs at 3.39 Å and all of the Ni2–Ni5 pairs at 3.46 Å", "energy_meV_per_magnetic_atom": -5.4}, {"order": "parallel spins", "energy_meV_per_magnetic_atom": 0}]}, "ground_state": {"method": "r²SCAN+U", "program": "dft", "energy_above_hull_meV_per_atom": 19}, "notes_on_the_results": {"notes": ["By their coarse meshes of k-points, the list's energies can be several meV off.", "The crystal lies 19 meV per atom above another structure of this formula, one from OQMD in space group P4_122.", "Spins are parallel out to 2.91 Å, and opposed in all of the Ni2–Ni4 pairs at 3.39 Å and in all of the Ni2–Ni5 pairs at 3.46 Å.", "This is the lowest state found from 48 collinear starts. The list's distances and energies, per Ni, are from rougher runs with fewer k-points, on the structure relaxed from parallel spins. With the full k-points, and relaxed only where that promised a gain, this state lies 7.7 meV per Ni below parallel spins. Relaxing this order promised next to no gain, so its structure is the one to which the parallel start relaxed. The list leaves out further states, from −5.4 up.", "The electrons with a U may settle in several states, and this is the lowest that a search found in this cell."]}}